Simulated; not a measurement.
{"material": "monolayer PtS₂ on PdBi₂", "family": "contacts to monolayer semiconductors", "design": {"channel": "PtS2", "contact": "PdBi2", "face": null}, "system": "monolayer PtS₂ on PdBi₂", "channel": "PtS₂", "contact": "PdBi₂", "contact_structure": "β", "contact_face": "(001)", "method": "One unstrained sheet on a slab of the contact, relaxed in r²SCAN+rVV10 by our DFT code, with 0.1 eV of Gaussian smearing, from a structure that the learned potential PET-MAD had chosen and relaxed. The free sheet's HSE06 band edges, with spin–orbit shifts from r²SCAN in VASP, are placed by the electrostatic potential at the sheet's innermost atoms. The values are the cells' weighted mean.", "check_against_measurements": {"summary": "Against published spectra of 18 monolayers on clean conductors (such as those of Bruix et al.), hole barriers were 0.20 eV off (root mean square, and 0.64 at worst), and the change from one channel to another 0.13 eV off, while three monolayer transistors' electron barriers (Xing et al. and Liu et al.) were 0.16 to 0.63 eV under the calculated ones. The change from one contact to another is much less sure: in those spectra it was 0.23 eV off, no better than predicting no change (0.20), and in devices, mostly of thicker flakes that were calculated as one sheet, it was 0.34 eV off against 0.42, a gain that rests on one laboratory's series, with only 5 of 14 large calculated changes measured at half their size or more. One more measured contact gave no result, as its relaxation didn't settle. A later comparison, with one spectrum each of MoSSe, WSSe, PtTe₂, phosphorene, arsenene and PbI₂ (such as that of Sakano et al.), was worse: their hole barriers were 0.38 eV off (0.73 for phosphorene), and a change of channel 0.41 eV, against 0.73 for predicting none. Beyond those, only the dichalcogenides of Mo and W, PtSe₂, InSe and GaSe were compared. The other properties, the metallic compounds and most of the other contacts weren't.", "properties": {"electron barrier": {"bar": "missed, with an error of 0.23 eV in a change of contact in spectra, against 0.20 for predicting no change, though it met the bar in devices and, over all the spectra, for a change of channel", "least_change_taken_as_resolved": "0.45 eV"}, "hole barrier": {"bar": "missed, with an error of 0.23 eV in a change of contact in spectra, against 0.20 for predicting no change, though it met the bar in devices and, over all the spectra, for a change of channel", "least_change_taken_as_resolved": "0.45 eV"}}, "failed": {"a barrier's change between two contacts, against spectra": "an error in a change of 0.23 eV, against a bar of 0.40 and 0.20 for predicting no change, though it beat that against devices"}}, "limits": "This is an ideal, clean and static contact to an undoped sheet, unlike a metal that is evaporated straight onto one. The free sheet's edges are moved rigidly, which leaves out the contact's screening of the gap and the mixing of their states. Barriers read from transistors can be far lower. Only pure Fe, Co and Ni have spin, and no charge density wave is looked for, though a contact's free top layer can relax into one. The sheet can shift one thin slab's work function by up to about 0.3 eV.", "definitions": "The electron barrier is the sheet's conduction edge less the Fermi level, and the hole barrier the Fermi level less its valence edge. The spacing is between the two facing planes of atoms. The work of separation parts the two without letting either relax.", "free_sheet": {"structure": "1T", "lattice_A": [3.523, 3.523], "ionisation_energy_eV": 6.964, "electron_affinity_eV": 4.313}, "values": {"electron_barrier_eV": 0.61, "hole_barrier_eV": 2.04, "work_function_of_slab_underside_eV": 3.816, "vacuum_level_change_on_adding_sheet_eV": 1.091, "rigid_work_of_separation_J_per_m2": 0.418, "spacing_between_outer_planes_A": 3.168}, "cells": [{"contact_thickness": "2 layers", "contact_strains": [0.0335, -0.0278], "area_A2": 193.51, "weight": 1, "values": {"electron_barrier_eV": 0.61, "hole_barrier_eV": 2.04, "work_function_of_slab_underside_eV": 3.816, "vacuum_level_change_on_adding_sheet_eV": 1.091, "rigid_work_of_separation_J_per_m2": 0.418, "spacing_between_outer_planes_A": 3.168}, "largest_force_eV_per_A": 0.039, "structure_from_learned_potential": {"cell_A": [[10.57, 0.0, 0.0], [0.0, 18.308, 0.0], [0.0, 0.0, 29.795]], "symbols": ["Pt", "S", "S", "Pt", "S", "S", "Pt", "S", "S", "Pt", "S", "S", "Pt", "S", "S", "Pt", "S", "S", "Pt", "S", "S", "Pt", "S", "S", "Pt", "S", "S", "Pt", "S", "S", "Pt", "S", "S", "Pt", "S", "S", "Pt", "S", "S", "Pt", "S", "S", "Pt", "S", "S", "Pt", "S", "S", "Pt", "S", "S", "Pt", "S", "S", "Bi", "Bi", "Bi", "Bi", "Bi", "Bi", "Bi", "Bi", "Bi", "Bi", "Bi", "Bi", "Bi", "Bi", "Bi", "Bi", "Bi", "Pd", "Pd", "Pd", "Pd", "Pd", "Pd", "Pd", "Pd", "Pd", "Pd", "Pd", "Pd", "Pd", "Pd", "Pd", "Pd", "Pd", "Bi", "Bi", "Bi", "Bi", "Bi", "Bi", "Bi", "Bi", "Bi", "Bi", "Bi", "Bi", "Bi", "Bi", "Bi", "Bi", "Bi", "Bi", "Bi", "Bi", "Bi", "Bi", "Bi", "Bi", "Bi", "Bi", "Bi", "Bi", "Bi", "Bi", "Bi", "Bi", "Bi", "Bi", "Pd", "Pd", "Pd", "Pd", "Pd", "Pd", "Pd", "Pd", "Pd", "Pd", "Pd", "Pd", "Pd", "Pd", "Pd", "Pd", "Pd", "Bi", "Bi", "Bi", "Bi", "Bi", "Bi", "Bi", "Bi", "Bi", "Bi", "Bi", "Bi", "Bi", "Bi", "Bi", "Bi", "Bi"], "positions_A": [[8.496, 16.791, 21.549], [8.495, 18.857, 22.766], [10.248, 17.775, 20.294], [12.026, 16.782, 21.522], [12.022, 18.841, 22.745], [13.783, 17.782, 20.253], [10.26, 19.836, 21.473], [10.274, 21.896, 22.674], [12.02, 20.823, 20.186], [8.513, 22.886, 21.402], [8.536, 24.924, 22.638], [10.276, 23.893, 20.127], [15.546, 16.782, 21.52], [15.534, 18.838, 22.754], [17.303, 17.797, 20.29], [13.782, 19.833, 21.469], [13.786, 21.891, 22.684], [15.539, 20.838, 20.21], [12.035, 22.885, 21.401], [12.045, 24.924, 22.642], [13.794, 23.906, 20.152], [10.292, 25.937, 21.38], [10.295, 27.949, 22.671], [12.056, 26.988, 20.16], [8.537, 28.988, 21.432], [8.518, 30.996, 22.743], [10.298, 30.051, 20.229], [17.302, 19.844, 21.487], [17.316, 21.907, 22.692], [19.06, 20.82, 20.213], [15.553, 22.893, 21.418], [15.571, 24.934, 22.654], [17.315, 23.891, 20.16], [13.812, 25.944, 21.397], [13.819, 27.958, 22.682], [15.581, 26.967, 20.167], [12.057, 28.995, 21.446], [12.048, 31.007, 22.749], [13.831, 30.023, 20.237], [10.28, 32.047, 21.518], [10.267, 34.081, 22.795], [12.042, 33.06, 20.288], [17.341, 25.936, 21.391], [17.355, 27.948, 22.672], [19.102, 26.971, 20.14], [15.588, 28.984, 21.442], [15.574, 30.996, 22.739], [17.349, 30.029, 20.211], [13.81, 32.037, 21.504], [13.789, 34.069, 22.774], [15.568, 33.065, 20.262], [17.328, 32.038, 21.502], [17.297, 34.065, 22.789], [19.085, 33.086, 20.301], [9.367, 3.222, 17.059], [6.246, 2.198, 17.091], [3.155, 1.129, 17.174], [0.042, -0.003, 17.108], [8.155, 6.452, 17.207], [4.965, 5.392, 17.169], [1.838, 4.3, 17.12], [9.877, 10.73, 17.135], [6.837, 9.678, 17.133], [3.719, 8.66, 17.072], [0.664, 7.554, 17.126], [8.717, 14.02, 17.124], [5.619, 12.921, 17.252], [2.426, 11.888, 17.13], [7.421, 17.228, 17.124], [4.359, 16.154, 17.123], [1.238, 15.107, 16.994], [10.255, 5.461, 15.375], [7.134, 4.437, 15.446], [4.014, 3.275, 15.428], [1.07, 2.084, 15.375], [9.062, 8.512, 15.399], [6.014, 7.445, 15.485], [2.827, 6.399, 15.417], [0.238, 12.809, 15.389], [7.697, 11.897, 15.439], [4.624, 10.895, 15.472], [1.45, 9.755, 15.403], [9.519, 16.243, 15.378], [6.533, 14.988, 15.441], [3.584, 13.917, 15.442], [8.46, 1.008, 15.405], [5.259, 0.032, 15.42], [2.264, 17.37, 15.401], [9.367, 3.228, 13.707], [6.249, 2.22, 13.719], [3.18, 1.118, 13.599], [0.04, -0.008, 13.632], [8.108, 6.455, 13.601], [4.977, 5.419, 13.654], [1.869, 4.306, 13.643], [9.872, 10.74, 13.637], [6.822, 9.672, 13.742], [3.722, 8.662, 13.751], [0.657, 7.561, 13.632], [8.696, 14.023, 13.669], [5.613, 12.905, 13.611], [2.454, 11.873, 13.663], [7.407, 17.246, 13.656], [4.364, 16.131, 13.704], [1.244, 15.088, 13.752], [8.394, 1.077, 10.461], [5.285, 0.0, 10.461], [2.176, 17.231, 10.461], [9.637, 16.154, 10.461], [7.15, 4.308, 10.461], [4.041, 3.231, 10.461], [0.933, 2.154, 10.461], [9.016, 8.615, 10.461], [5.907, 7.538, 10.461], [2.798, 6.462, 10.461], [10.259, 5.385, 10.461], [7.772, 11.846, 10.461], [4.663, 10.769, 10.461], [1.554, 9.692, 10.461], [6.528, 15.077, 10.461], [3.42, 14.0, 10.461], [0.311, 12.923, 10.461], [9.326, 3.231, 8.719], [6.218, 2.154, 8.719], [3.109, 1.077, 8.719], [0.0, 0.0, 8.719], [8.083, 6.462, 8.719], [4.974, 5.385, 8.719], [1.865, 4.308, 8.719], [9.948, 10.769, 8.719], [6.839, 9.692, 8.719], [3.73, 8.615, 8.719], [0.622, 7.538, 8.719], [8.705, 14.0, 8.719], [5.596, 12.923, 8.719], [2.487, 11.846, 8.719], [7.461, 17.231, 8.719], [4.352, 16.154, 8.719], [1.244, 15.077, 8.719], [8.394, 1.077, 7.0], [5.285, 0.0, 7.0], [2.176, 17.231, 7.0], [9.637, 16.154, 7.0], [7.15, 4.308, 7.0], [4.041, 3.231, 7.0], [0.933, 2.154, 7.0], [9.016, 8.615, 7.0], [5.907, 7.538, 7.0], [2.798, 6.462, 7.0], [10.259, 5.385, 7.0], [7.772, 11.846, 7.0], [4.663, 10.769, 7.0], [1.554, 9.692, 7.0], [6.528, 15.077, 7.0], [3.42, 14.0, 7.0], [0.311, 12.923, 7.0]]}, "structure_after_dft": {"cell_A": [[10.57, 0.0, 0.0], [0.0, 18.308, 0.0], [0.0, 0.0, 29.795]], "symbols": ["Pt", "S", "S", "Pt", "S", "S", "Pt", "S", "S", "Pt", "S", "S", "Pt", "S", "S", "Pt", "S", "S", "Pt", "S", "S", "Pt", "S", "S", "Pt", "S", "S", "Pt", "S", "S", "Pt", "S", "S", "Pt", "S", "S", "Pt", "S", "S", "Pt", "S", "S", "Pt", "S", "S", "Pt", "S", "S", "Pt", "S", "S", "Pt", "S", "S", "Bi", "Bi", "Bi", "Bi", "Bi", "Bi", "Bi", "Bi", "Bi", "Bi", "Bi", "Bi", "Bi", "Bi", "Bi", "Bi", "Bi", "Pd", "Pd", "Pd", "Pd", "Pd", "Pd", "Pd", "Pd", "Pd", "Pd", "Pd", "Pd", "Pd", "Pd", "Pd", "Pd", "Pd", "Bi", "Bi", "Bi", "Bi", "Bi", "Bi", "Bi", "Bi", "Bi", "Bi", "Bi", "Bi", "Bi", "Bi", "Bi", "Bi", "Bi", "Bi", "Bi", "Bi", "Bi", "Bi", "Bi", "Bi", "Bi", "Bi", "Bi", "Bi", "Bi", "Bi", "Bi", "Bi", "Bi", "Bi", "Pd", "Pd", "Pd", "Pd", "Pd", "Pd", "Pd", "Pd", "Pd", "Pd", "Pd", "Pd", "Pd", "Pd", "Pd", "Pd", "Pd", "Bi", "Bi", "Bi", "Bi", "Bi", "Bi", "Bi", "Bi", "Bi", "Bi", "Bi", "Bi", "Bi", "Bi", "Bi", "Bi", "Bi"], "positions_A": [[8.504, 16.808, 21.545], [8.5, 18.866, 22.767], [10.261, 17.793, 20.285], [12.034, 16.802, 21.536], [12.03, 18.858, 22.755], [13.788, 17.793, 20.259], [10.267, 19.851, 21.48], [10.283, 21.913, 22.672], [12.023, 20.832, 20.189], [8.521, 22.903, 21.399], [8.543, 24.938, 22.625], [10.285, 23.909, 20.116], [15.554, 16.799, 21.527], [15.544, 18.851, 22.757], [17.308, 17.809, 20.276], [13.788, 19.849, 21.474], [13.795, 21.907, 22.68], [15.543, 20.85, 20.208], [12.041, 22.902, 21.396], [12.053, 24.937, 22.634], [13.802, 23.928, 20.14], [10.296, 25.956, 21.376], [10.298, 27.963, 22.671], [12.06, 27.011, 20.152], [8.538, 29.005, 21.436], [8.524, 31.008, 22.752], [10.301, 30.073, 20.233], [17.308, 19.856, 21.489], [17.324, 21.921, 22.686], [19.063, 20.831, 20.214], [15.559, 22.909, 21.413], [15.581, 24.947, 22.644], [17.32, 23.907, 20.142], [13.815, 25.962, 21.395], [13.827, 27.971, 22.686], [15.581, 26.993, 20.157], [12.057, 29.013, 21.458], [12.052, 31.023, 22.765], [13.826, 30.047, 20.243], [10.283, 32.064, 21.534], [10.273, 34.104, 22.804], [12.044, 33.078, 20.302], [17.345, 25.954, 21.384], [17.36, 27.961, 22.669], [19.107, 26.992, 20.128], [15.588, 29.005, 21.451], [15.584, 31.012, 22.752], [17.35, 30.047, 20.212], [13.813, 32.055, 21.524], [13.801, 34.088, 22.789], [15.568, 33.078, 20.276], [17.332, 32.055, 21.514], [17.312, 34.087, 22.792], [19.089, 33.097, 20.296], [9.343, 3.25, 17.078], [6.173, 2.205, 17.048], [3.038, 1.123, 17.054], [-0.008, -0.012, 16.984], [8.243, 6.396, 17.101], [5.024, 5.358, 17.072], [1.877, 4.284, 17.111], [9.843, 10.756, 17.083], [6.815, 9.65, 17.054], [3.732, 8.607, 16.934], [0.659, 7.544, 17.017], [8.729, 13.921, 17.053], [5.614, 12.932, 17.126], [2.439, 11.843, 17.05], [7.453, 17.244, 16.98], [4.39, 16.141, 17.038], [1.296, 15.018, 16.977], [10.385, 5.31, 15.274], [7.204, 4.334, 15.299], [3.994, 3.249, 15.289], [0.916, 2.24, 15.271], [8.978, 8.612, 15.286], [6.105, 7.386, 15.344], [2.841, 6.282, 15.303], [0.274, 12.822, 15.261], [7.642, 11.838, 15.285], [4.658, 10.926, 15.318], [1.355, 9.798, 15.281], [9.628, 16.08, 15.283], [6.54, 14.992, 15.294], [3.545, 13.937, 15.289], [8.355, 1.18, 15.289], [5.203, 0.057, 15.302], [2.259, 17.246, 15.285], [9.331, 3.244, 13.516], [6.184, 2.197, 13.565], [3.071, 1.101, 13.536], [-0.001, -0.013, 13.611], [8.184, 6.428, 13.527], [5.022, 5.382, 13.552], [1.886, 4.297, 13.472], [9.839, 10.754, 13.505], [6.788, 9.634, 13.587], [3.712, 8.614, 13.71], [0.645, 7.542, 13.582], [8.707, 13.957, 13.55], [5.602, 12.92, 13.478], [2.462, 11.828, 13.55], [7.453, 17.248, 13.624], [4.386, 16.149, 13.56], [1.289, 15.035, 13.609], [8.394, 1.077, 10.583], [5.285, 0.0, 10.583], [2.176, 17.231, 10.583], [9.637, 16.154, 10.583], [7.15, 4.308, 10.583], [4.041, 3.231, 10.583], [0.933, 2.154, 10.583], [9.016, 8.615, 10.583], [5.907, 7.538, 10.583], [2.798, 6.462, 10.583], [10.259, 5.385, 10.583], [7.772, 11.846, 10.583], [4.663, 10.769, 10.583], [1.554, 9.692, 10.583], [6.528, 15.077, 10.583], [3.42, 14.0, 10.583], [0.311, 12.923, 10.583], [9.326, 3.231, 8.843], [6.218, 2.154, 8.843], [3.109, 1.077, 8.843], [0.0, 0.0, 8.843], [8.083, 6.462, 8.843], [4.974, 5.385, 8.843], [1.865, 4.308, 8.843], [9.948, 10.769, 8.843], [6.839, 9.692, 8.843], [3.73, 8.615, 8.843], [0.622, 7.538, 8.843], [8.705, 14.0, 8.843], [5.596, 12.923, 8.843], [2.487, 11.846, 8.843], [7.461, 17.231, 8.843], [4.352, 16.154, 8.843], [1.244, 15.077, 8.843], [8.394, 1.077, 7.104], [5.285, 0.0, 7.104], [2.176, 17.231, 7.104], [9.637, 16.154, 7.104], [7.15, 4.308, 7.104], [4.041, 3.231, 7.104], [0.933, 2.154, 7.104], [9.016, 8.615, 7.104], [5.907, 7.538, 7.104], [2.798, 6.462, 7.104], [10.259, 5.385, 7.104], [7.772, 11.846, 7.104], [4.663, 10.769, 7.104], [1.554, 9.692, 7.104], [6.528, 15.077, 7.104], [3.42, 14.0, 7.104], [0.311, 12.923, 7.104]]}}], "notes_on_the_results": {"notes": ["the contact's top layer has distorted, by up to 0.25 Å, as in a charge density wave that fits this cell or by the sheet's pull, while the slab's bottom was held flat, so the barriers and the step in the vacuum level include any change that this makes in the contact"]}, "run_times": ["starting structure from the learned potential PET-MAD (156 atoms): 95 s on 16 vCPUs (AMD EPYC).", "r²SCAN+rVV10 relaxation in our DFT code (156 atoms): 1,714 s on 60 vCPUs (AMD EPYC).", "r²SCAN+rVV10 single point in our DFT code (156 atoms): 244 s on 60 vCPUs (AMD EPYC).", "r²SCAN+rVV10 single points on the whole and its two parts in our DFT code (156 atoms): 458 s on 60 vCPUs (AMD EPYC)."]}